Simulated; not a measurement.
{"series": "A molecule breaks one of a surface atom's bonds (the etchant: CF₄; the proton's relay: none; the surface: amorphous SiO₂ with 4.1 OH per nm²; the site: 1; the atom's end groups at first: F; the kind of bond: one to the solid; the earlier steps' gas: HF)", "what_changes": "the number of earlier steps on that atom", "about": "These values are gathered from the members' own records, and the series may have further members that aren't given here. A pair of members is compared in the methods that have both. The methods disagree on it if two put it in opposite orders, each by more than any stated margin, and it's otherwise too close to tell if one is within that margin. Signs are counted likewise. A percentage is null where the mean size is within the margin. Agreement between methods doesn't show that they're right.", "quantities": [{"quantity": "the barrier from the lowest earlier minimum on the surface to the saddle, in eV", "methods_and_checks": ["Plane-wave PAW DFT on slabs in VASP 6.6.1, with no zero-point terms. A learned potential proposed the structures, r²SCAN+rVV10 converged them, and any other method is a single point on those. Where 17 saddles from the same search were set against experiments, mostly for small molecules on silicon and metals, r²SCAN+rVV10's energy from the gas was off by 0.38 eV on average (70% of their mean size), and too low in 16. Against seven measured activation energies of eliminations from silanes, halodisilanes and germanes in the gas, r²SCAN+rVV10 with zero-point terms was off by 0.18 eV on average (8%), and missed our mark on the changes between like reactions (0.28 eV off, or about 100% of their mean size). On those molecules ωB97M-V (7%) and CCSD(T) (5%) met our marks. The highest step of one atom's removal didn't predict the measured activation energies of eight whole etches of Si and SiO₂, and missed our mark. Three of those, all by halogens or their atoms, had a stage for which no path to a stable product was found, and the other five were off by 0.8 eV on average (about 80%). These checks, and any counts of repeated searches, are from calculations in our DFT code, another code. The quickest 26 of 28 steps that were searched afresh in both codes had the same sort of outcome, though in one a search found only a part of the path. Their r²SCAN+rVV10 barriers and other energies differed by a mean 0.018 eV (under 2%), and by at most 0.05 eV but for two reaction energies (0.13 and 0.28 eV), whose searches probably found different products. The other 2 weren't compared. RPBE has no dispersion term, so can put a state that dispersion binds, as it does a large adsorbed molecule, far too high. The methods' agreement is therefore also counted without it. A value “on a cluster” is a hybrid's on the slab, corrected to the named method on a cluster that is cut from it, and so isn't independent of that hybrid's."], "members": [{"member": "0, (*O)₃SiF, bond to *O (a back bond)", "note": "Its own record lists a doubt. It counts from a form of the surface 0.25 eV below the prepared one.", "r²SCAN+rVV10": 3.0, "CCSD(T) on a cluster": 3.32, "HSE06-D3(BJ)": 3.29, "rev-vdW-DF2": 2.88, "RPBE": 3.27, "ωB97M-V on a cluster": 3.19}, {"member": "1, (*O)₂SiF₂, bond to *O (a back bond)", "note": "Its own record lists a doubt.", "r²SCAN+rVV10": 2.9, "CCSD(T) on a cluster": 3.24, "HSE06-D3(BJ)": 3.17, "rev-vdW-DF2": 2.79, "RPBE": 2.99, "ωB97M-V on a cluster": 3.06}, {"member": "2, (*O)SiF₃, bond to *O (a back bond)", "note": "Its own record lists a doubt.", "r²SCAN+rVV10": 2.78, "CCSD(T) on a cluster": 3.05, "HSE06-D3(BJ)": 2.99, "rev-vdW-DF2": 2.67, "RPBE": 2.88, "ωB97M-V on a cluster": 2.88}], "agreement": {"margin": 0.03, "all methods but CCSD(T) on a cluster and RPBE and ωB97M-V on a cluster": {"on_each_member's_sign": {"agree": 3, "disagree": 0}, "on_each_pair's_order": {"agree": 3, "disagree": 0}}, "all methods": {"on_each_member's_sign": {"agree": 3, "disagree": 0}, "on_each_pair's_order": {"agree": 3, "disagree": 0}}, "HSE06-D3(BJ) against r²SCAN+rVV10": {"on_each_member's_sign": {"agree": 3, "disagree": 0}, "on_each_pair's_order": {"agree": 3, "disagree": 0}, "mean_difference": 0.257, "mean_absolute_difference_as_percent_of_the_mean_size": 8.9, "mean_absolute_difference_in_changes_between_members_as_percent_of_their_mean_size": 36.4}, "rev-vdW-DF2 against r²SCAN+rVV10": {"on_each_member's_sign": {"agree": 3, "disagree": 0}, "on_each_pair's_order": {"agree": 3, "disagree": 0}, "mean_difference": -0.113, "mean_absolute_difference_as_percent_of_the_mean_size": 3.9, "mean_absolute_difference_in_changes_between_members_as_percent_of_their_mean_size": 4.5}, "CCSD(T) on a cluster against r²SCAN+rVV10": {"on_each_member's_sign": {"agree": 3, "disagree": 0}, "on_each_pair's_order": {"agree": 3, "disagree": 0}, "mean_difference": 0.31, "mean_absolute_difference_as_percent_of_the_mean_size": 10.7, "mean_absolute_difference_in_changes_between_members_as_percent_of_their_mean_size": 31.8}, "RPBE against r²SCAN+rVV10": {"on_each_member's_sign": {"agree": 3, "disagree": 0}, "on_each_pair's_order": {"agree": 3, "disagree": 0}, "mean_difference": 0.153, "mean_absolute_difference_as_percent_of_the_mean_size": 5.3, "mean_absolute_difference_in_changes_between_members_as_percent_of_their_mean_size": 81.8}, "ωB97M-V on a cluster against r²SCAN+rVV10": {"on_each_member's_sign": {"agree": 3, "disagree": 0}, "on_each_pair's_order": {"agree": 3, "disagree": 0}, "mean_difference": 0.15, "mean_absolute_difference_as_percent_of_the_mean_size": 5.2, "mean_absolute_difference_in_changes_between_members_as_percent_of_their_mean_size": 40.9}}}, {"quantity": "the largest rise on the whole way from the reactants to the products, any desorption included, in eV", "methods_and_checks": ["Plane-wave PAW DFT on slabs in VASP 6.6.1, with no zero-point terms. A learned potential proposed the structures, r²SCAN+rVV10 converged them, and any other method is a single point on those. Where 17 saddles from the same search were set against experiments, mostly for small molecules on silicon and metals, r²SCAN+rVV10's energy from the gas was off by 0.38 eV on average (70% of their mean size), and too low in 16. Against seven measured activation energies of eliminations from silanes, halodisilanes and germanes in the gas, r²SCAN+rVV10 with zero-point terms was off by 0.18 eV on average (8%), and missed our mark on the changes between like reactions (0.28 eV off, or about 100% of their mean size). On those molecules ωB97M-V (7%) and CCSD(T) (5%) met our marks. The highest step of one atom's removal didn't predict the measured activation energies of eight whole etches of Si and SiO₂, and missed our mark. Three of those, all by halogens or their atoms, had a stage for which no path to a stable product was found, and the other five were off by 0.8 eV on average (about 80%). These checks, and any counts of repeated searches, are from calculations in our DFT code, another code. The quickest 26 of 28 steps that were searched afresh in both codes had the same sort of outcome, though in one a search found only a part of the path. Their r²SCAN+rVV10 barriers and other energies differed by a mean 0.018 eV (under 2%), and by at most 0.05 eV but for two reaction energies (0.13 and 0.28 eV), whose searches probably found different products. The other 2 weren't compared. RPBE has no dispersion term, so can put a state that dispersion binds, as it does a large adsorbed molecule, far too high. The methods' agreement is therefore also counted without it. A value “on a cluster” is a hybrid's on the slab, corrected to the named method on a cluster that is cut from it, and so isn't independent of that hybrid's."], "members": [{"member": "0, (*O)₃SiF, bond to *O (a back bond)", "note": "Its own record lists a doubt. It counts from a form of the surface 0.25 eV below the prepared one.", "r²SCAN+rVV10": 3.0, "CCSD(T) on a cluster": 3.32, "HSE06-D3(BJ)": 3.29, "rev-vdW-DF2": 2.88, "RPBE": 3.53, "ωB97M-V on a cluster": 3.19}, {"member": "1, (*O)₂SiF₂, bond to *O (a back bond)", "note": "Its own record lists a doubt.", "r²SCAN+rVV10": 2.9, "CCSD(T) on a cluster": 3.24, "HSE06-D3(BJ)": 3.17, "rev-vdW-DF2": 2.79, "RPBE": 3.45, "ωB97M-V on a cluster": 3.06}, {"member": "2, (*O)SiF₃, bond to *O (a back bond)", "note": "Its own record lists a doubt.", "r²SCAN+rVV10": 2.78, "CCSD(T) on a cluster": 3.05, "HSE06-D3(BJ)": 2.99, "rev-vdW-DF2": 2.67, "RPBE": 3.15, "ωB97M-V on a cluster": 2.88}], "agreement": {"margin": 0.03, "all methods but CCSD(T) on a cluster and RPBE and ωB97M-V on a cluster": {"on_each_member's_sign": {"agree": 3, "disagree": 0}, "on_each_pair's_order": {"agree": 3, "disagree": 0}}, "all methods": {"on_each_member's_sign": {"agree": 3, "disagree": 0}, "on_each_pair's_order": {"agree": 3, "disagree": 0}}, "HSE06-D3(BJ) against r²SCAN+rVV10": {"on_each_member's_sign": {"agree": 3, "disagree": 0}, "on_each_pair's_order": {"agree": 3, "disagree": 0}, "mean_difference": 0.257, "mean_absolute_difference_as_percent_of_the_mean_size": 8.9, "mean_absolute_difference_in_changes_between_members_as_percent_of_their_mean_size": 36.4}, "rev-vdW-DF2 against r²SCAN+rVV10": {"on_each_member's_sign": {"agree": 3, "disagree": 0}, "on_each_pair's_order": {"agree": 3, "disagree": 0}, "mean_difference": -0.113, "mean_absolute_difference_as_percent_of_the_mean_size": 3.9, "mean_absolute_difference_in_changes_between_members_as_percent_of_their_mean_size": 4.5}, "CCSD(T) on a cluster against r²SCAN+rVV10": {"on_each_member's_sign": {"agree": 3, "disagree": 0}, "on_each_pair's_order": {"agree": 3, "disagree": 0}, "mean_difference": 0.31, "mean_absolute_difference_as_percent_of_the_mean_size": 10.7, "mean_absolute_difference_in_changes_between_members_as_percent_of_their_mean_size": 31.8}, "RPBE against r²SCAN+rVV10": {"on_each_member's_sign": {"agree": 3, "disagree": 0}, "on_each_pair's_order": {"agree": 3, "disagree": 0}, "mean_difference": 0.483, "mean_absolute_difference_as_percent_of_the_mean_size": 16.7, "mean_absolute_difference_in_changes_between_members_as_percent_of_their_mean_size": 81.8}, "ωB97M-V on a cluster against r²SCAN+rVV10": {"on_each_member's_sign": {"agree": 3, "disagree": 0}, "on_each_pair's_order": {"agree": 3, "disagree": 0}, "mean_difference": 0.15, "mean_absolute_difference_as_percent_of_the_mean_size": 5.2, "mean_absolute_difference_in_changes_between_members_as_percent_of_their_mean_size": 40.9}}}, {"quantity": "the saddle's energy from the gas, in eV", "methods_and_checks": ["Plane-wave PAW DFT on slabs in VASP 6.6.1, with no zero-point terms. A learned potential proposed the structures, r²SCAN+rVV10 converged them, and any other method is a single point on those. Where 17 saddles from the same search were set against experiments, mostly for small molecules on silicon and metals, r²SCAN+rVV10's energy from the gas was off by 0.38 eV on average (70% of their mean size), and too low in 16. Against seven measured activation energies of eliminations from silanes, halodisilanes and germanes in the gas, r²SCAN+rVV10 with zero-point terms was off by 0.18 eV on average (8%), and missed our mark on the changes between like reactions (0.28 eV off, or about 100% of their mean size). On those molecules ωB97M-V (7%) and CCSD(T) (5%) met our marks. The highest step of one atom's removal didn't predict the measured activation energies of eight whole etches of Si and SiO₂, and missed our mark. Three of those, all by halogens or their atoms, had a stage for which no path to a stable product was found, and the other five were off by 0.8 eV on average (about 80%). These checks, and any counts of repeated searches, are from calculations in our DFT code, another code. The quickest 26 of 28 steps that were searched afresh in both codes had the same sort of outcome, though in one a search found only a part of the path. Their r²SCAN+rVV10 barriers and other energies differed by a mean 0.018 eV (under 2%), and by at most 0.05 eV but for two reaction energies (0.13 and 0.28 eV), whose searches probably found different products. The other 2 weren't compared. RPBE has no dispersion term, so can put a state that dispersion binds, as it does a large adsorbed molecule, far too high. The methods' agreement is therefore also counted without it. A value “on a cluster” is a hybrid's on the slab, corrected to the named method on a cluster that is cut from it, and so isn't independent of that hybrid's."], "members": [{"member": "0, (*O)₃SiF, bond to *O (a back bond)", "note": "Its own record lists a doubt. It counts from a form of the surface 0.25 eV below the prepared one.", "r²SCAN+rVV10": 2.64, "CCSD(T) on a cluster": 3.06, "HSE06-D3(BJ)": 3.04, "rev-vdW-DF2": 2.6, "RPBE": 3.53, "ωB97M-V on a cluster": 2.92}, {"member": "1, (*O)₂SiF₂, bond to *O (a back bond)", "note": "Its own record lists a doubt.", "r²SCAN+rVV10": 2.55, "CCSD(T) on a cluster": 3.03, "HSE06-D3(BJ)": 2.97, "rev-vdW-DF2": 2.56, "RPBE": 3.45, "ωB97M-V on a cluster": 2.86}, {"member": "2, (*O)SiF₃, bond to *O (a back bond)", "note": "Its own record lists a doubt.", "r²SCAN+rVV10": 2.47, "CCSD(T) on a cluster": 2.87, "HSE06-D3(BJ)": 2.82, "rev-vdW-DF2": 2.46, "RPBE": 3.15, "ωB97M-V on a cluster": 2.68}], "agreement": {"margin": 0.03, "all methods but CCSD(T) on a cluster and RPBE and ωB97M-V on a cluster": {"on_each_member's_sign": {"agree": 3, "disagree": 0}, "on_each_pair's_order": {"agree": 3, "disagree": 0}}, "all methods": {"on_each_member's_sign": {"agree": 3, "disagree": 0}, "on_each_pair's_order": {"agree": 2, "disagree": 0, "too_close_to_tell": 1}}, "HSE06-D3(BJ) against r²SCAN+rVV10": {"on_each_member's_sign": {"agree": 3, "disagree": 0}, "on_each_pair's_order": {"agree": 3, "disagree": 0}, "mean_difference": 0.39, "mean_absolute_difference_as_percent_of_the_mean_size": 15.3, "mean_absolute_difference_in_changes_between_members_as_percent_of_their_mean_size": 41.2}, "rev-vdW-DF2 against r²SCAN+rVV10": {"on_each_member's_sign": {"agree": 3, "disagree": 0}, "on_each_pair's_order": {"agree": 3, "disagree": 0}, "mean_difference": -0.0133, "mean_absolute_difference_as_percent_of_the_mean_size": 0.8, "mean_absolute_difference_in_changes_between_members_as_percent_of_their_mean_size": 29.4}, "CCSD(T) on a cluster against r²SCAN+rVV10": {"on_each_member's_sign": {"agree": 3, "disagree": 0}, "on_each_pair's_order": {"agree": 2, "disagree": 0, "too_close_to_tell": 1}, "mean_difference": 0.433, "mean_absolute_difference_as_percent_of_the_mean_size": 17.0, "mean_absolute_difference_in_changes_between_members_as_percent_of_their_mean_size": 47.1}, "RPBE against r²SCAN+rVV10": {"on_each_member's_sign": {"agree": 3, "disagree": 0}, "on_each_pair's_order": {"agree": 3, "disagree": 0}, "mean_difference": 0.823, "mean_absolute_difference_as_percent_of_the_mean_size": 32.2, "mean_absolute_difference_in_changes_between_members_as_percent_of_their_mean_size": 129.4}, "ωB97M-V on a cluster against r²SCAN+rVV10": {"on_each_member's_sign": {"agree": 3, "disagree": 0}, "on_each_pair's_order": {"agree": 3, "disagree": 0}, "mean_difference": 0.267, "mean_absolute_difference_as_percent_of_the_mean_size": 10.4, "mean_absolute_difference_in_changes_between_members_as_percent_of_their_mean_size": 58.8}}}, {"quantity": "the adsorption energy, in eV", "methods_and_checks": ["Plane-wave PAW DFT on slabs in VASP 6.6.1, with no zero-point terms. A learned potential proposed the structures, r²SCAN+rVV10 converged them, and any other method is a single point on those. Where 17 saddles from the same search were set against experiments, mostly for small molecules on silicon and metals, r²SCAN+rVV10's energy from the gas was off by 0.38 eV on average (70% of their mean size), and too low in 16. Against seven measured activation energies of eliminations from silanes, halodisilanes and germanes in the gas, r²SCAN+rVV10 with zero-point terms was off by 0.18 eV on average (8%), and missed our mark on the changes between like reactions (0.28 eV off, or about 100% of their mean size). On those molecules ωB97M-V (7%) and CCSD(T) (5%) met our marks. The highest step of one atom's removal didn't predict the measured activation energies of eight whole etches of Si and SiO₂, and missed our mark. Three of those, all by halogens or their atoms, had a stage for which no path to a stable product was found, and the other five were off by 0.8 eV on average (about 80%). These checks, and any counts of repeated searches, are from calculations in our DFT code, another code. The quickest 26 of 28 steps that were searched afresh in both codes had the same sort of outcome, though in one a search found only a part of the path. Their r²SCAN+rVV10 barriers and other energies differed by a mean 0.018 eV (under 2%), and by at most 0.05 eV but for two reaction energies (0.13 and 0.28 eV), whose searches probably found different products. The other 2 weren't compared. RPBE has no dispersion term, so can put a state that dispersion binds, as it does a large adsorbed molecule, far too high. The methods' agreement is therefore also counted without it. A value “on a cluster” is a hybrid's on the slab, corrected to the named method on a cluster that is cut from it, and so isn't independent of that hybrid's."], "members": [{"member": "0, (*O)₃SiF, bond to *O (a back bond)", "note": "Its own record lists a doubt. It counts from a form of the surface 0.25 eV below the prepared one.", "r²SCAN+rVV10": -0.36, "CCSD(T) on a cluster": -0.26, "HSE06-D3(BJ)": -0.25, "rev-vdW-DF2": -0.28, "RPBE": 0.25, "ωB97M-V on a cluster": -0.27}, {"member": "1, (*O)₂SiF₂, bond to *O (a back bond)", "note": "Its own record lists a doubt.", "r²SCAN+rVV10": -0.35, "CCSD(T) on a cluster": -0.21, "HSE06-D3(BJ)": -0.2, "rev-vdW-DF2": -0.23, "RPBE": 0.46, "ωB97M-V on a cluster": -0.21}, {"member": "2, (*O)SiF₃, bond to *O (a back bond)", "note": "Its own record lists a doubt.", "r²SCAN+rVV10": -0.31, "CCSD(T) on a cluster": -0.19, "HSE06-D3(BJ)": -0.17, "rev-vdW-DF2": -0.2, "RPBE": 0.26, "ωB97M-V on a cluster": -0.2}], "agreement": {"margin": 0.03, "all methods but CCSD(T) on a cluster and RPBE and ωB97M-V on a cluster": {"on_each_member's_sign": {"agree": 3, "disagree": 0}, "on_each_pair's_order": {"agree": 1, "disagree": 0, "too_close_to_tell": 2}}, "all methods": {"on_each_member's_sign": {"agree": 0, "disagree": 3}, "on_each_pair's_order": {"agree": 0, "disagree": 1, "too_close_to_tell": 2}}, "HSE06-D3(BJ) against r²SCAN+rVV10": {"on_each_member's_sign": {"agree": 3, "disagree": 0}, "on_each_pair's_order": {"agree": 1, "disagree": 0, "too_close_to_tell": 2}, "mean_difference": 0.133, "mean_absolute_difference_as_percent_of_the_mean_size": 39.2, "mean_absolute_difference_in_changes_between_members_as_percent_of_their_mean_size": 80.0}, "rev-vdW-DF2 against r²SCAN+rVV10": {"on_each_member's_sign": {"agree": 3, "disagree": 0}, "on_each_pair's_order": {"agree": 1, "disagree": 0, "too_close_to_tell": 2}, "mean_difference": 0.103, "mean_absolute_difference_as_percent_of_the_mean_size": 30.4, "mean_absolute_difference_in_changes_between_members_as_percent_of_their_mean_size": 80.0}, "CCSD(T) on a cluster against r²SCAN+rVV10": {"on_each_member's_sign": {"agree": 3, "disagree": 0}, "on_each_pair's_order": {"agree": 1, "disagree": 0, "too_close_to_tell": 2}, "mean_difference": 0.12, "mean_absolute_difference_as_percent_of_the_mean_size": 35.3, "mean_absolute_difference_in_changes_between_members_as_percent_of_their_mean_size": 80.0}, "RPBE against r²SCAN+rVV10": {"on_each_member's_sign": {"agree": 0, "disagree": 3}, "on_each_pair's_order": {"agree": 0, "disagree": 1, "too_close_to_tell": 2}, "mean_difference": 0.663, "mean_absolute_difference_as_percent_of_the_mean_size": 195.1, "mean_absolute_difference_in_changes_between_members_as_percent_of_their_mean_size": 480.0}, "ωB97M-V on a cluster against r²SCAN+rVV10": {"on_each_member's_sign": {"agree": 3, "disagree": 0}, "on_each_pair's_order": {"agree": 1, "disagree": 0, "too_close_to_tell": 2}, "mean_difference": 0.113, "mean_absolute_difference_as_percent_of_the_mean_size": 33.3, "mean_absolute_difference_in_changes_between_members_as_percent_of_their_mean_size": 100.0}}}, {"quantity": "the reaction energy, in eV", "methods_and_checks": ["Plane-wave PAW DFT on slabs in VASP 6.6.1, with no zero-point terms. A learned potential proposed the structures, r²SCAN+rVV10 converged them, and any other method is a single point on those. Where 17 saddles from the same search were set against experiments, mostly for small molecules on silicon and metals, r²SCAN+rVV10's energy from the gas was off by 0.38 eV on average (70% of their mean size), and too low in 16. Against seven measured activation energies of eliminations from silanes, halodisilanes and germanes in the gas, r²SCAN+rVV10 with zero-point terms was off by 0.18 eV on average (8%), and missed our mark on the changes between like reactions (0.28 eV off, or about 100% of their mean size). On those molecules ωB97M-V (7%) and CCSD(T) (5%) met our marks. The highest step of one atom's removal didn't predict the measured activation energies of eight whole etches of Si and SiO₂, and missed our mark. Three of those, all by halogens or their atoms, had a stage for which no path to a stable product was found, and the other five were off by 0.8 eV on average (about 80%). These checks, and any counts of repeated searches, are from calculations in our DFT code, another code. The quickest 26 of 28 steps that were searched afresh in both codes had the same sort of outcome, though in one a search found only a part of the path. Their r²SCAN+rVV10 barriers and other energies differed by a mean 0.018 eV (under 2%), and by at most 0.05 eV but for two reaction energies (0.13 and 0.28 eV), whose searches probably found different products. The other 2 weren't compared. RPBE has no dispersion term, so can put a state that dispersion binds, as it does a large adsorbed molecule, far too high. The methods' agreement is therefore also counted without it. A value “on a cluster” is a hybrid's on the slab, corrected to the named method on a cluster that is cut from it, and so isn't independent of that hybrid's."], "members": [{"member": "0, (*O)₃SiF, bond to *O (a back bond)", "note": "Its own record lists a doubt. It counts from a form of the surface 0.25 eV below the prepared one.", "r²SCAN+rVV10": -1.5, "CCSD(T) on a cluster": -1.39, "HSE06-D3(BJ)": -1.35, "rev-vdW-DF2": -1.4, "RPBE": -0.89, "ωB97M-V on a cluster": -1.38}, {"member": "1, (*O)₂SiF₂, bond to *O (a back bond)", "note": "Its own record lists a doubt. It's to the lowest product found, which is at another bond or site than the path. The path's own is -0.43 eV in r²SCAN+rVV10.", "r²SCAN+rVV10": -0.58, "HSE06-D3(BJ)": -0.44, "rev-vdW-DF2": -0.51, "RPBE": -0.01}, {"member": "2, (*O)SiF₃, bond to *O (a back bond)", "note": "Its own record lists a doubt. It's to the lowest product found. The path's own is +0.13 eV in r²SCAN+rVV10.", "r²SCAN+rVV10": -0.04, "HSE06-D3(BJ)": 0.04, "rev-vdW-DF2": -0.08, "RPBE": -0.14}], "agreement": {"margin": 0.03, "all methods but CCSD(T) on a cluster and RPBE and ωB97M-V on a cluster": {"on_each_member's_sign": {"agree": 2, "disagree": 1}, "on_each_pair's_order": {"agree": 3, "disagree": 0}}, "all methods": {"on_each_member's_sign": {"agree": 1, "disagree": 1, "too_close_to_tell": 1}, "on_each_pair's_order": {"agree": 2, "disagree": 1}}, "HSE06-D3(BJ) against r²SCAN+rVV10": {"on_each_member's_sign": {"agree": 2, "disagree": 1}, "on_each_pair's_order": {"agree": 3, "disagree": 0}, "mean_difference": 0.123, "mean_absolute_difference_as_percent_of_the_mean_size": 17.5, "mean_absolute_difference_in_changes_between_members_as_percent_of_their_mean_size": 4.8}, "rev-vdW-DF2 against r²SCAN+rVV10": {"on_each_member's_sign": {"agree": 3, "disagree": 0}, "on_each_pair's_order": {"agree": 3, "disagree": 0}, "mean_difference": 0.0433, "mean_absolute_difference_as_percent_of_the_mean_size": 9.9, "mean_absolute_difference_in_changes_between_members_as_percent_of_their_mean_size": 9.6}, "RPBE against r²SCAN+rVV10": {"on_each_member's_sign": {"agree": 2, "disagree": 0, "too_close_to_tell": 1}, "on_each_pair's_order": {"agree": 2, "disagree": 1}, "mean_difference": 0.36, "mean_absolute_difference_as_percent_of_the_mean_size": 60.4, "mean_absolute_difference_in_changes_between_members_as_percent_of_their_mean_size": 48.6}}}]}